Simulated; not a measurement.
{"formula": "C6H12PN3S", "space_group": "R3m", "property": "electric field gradients and quadrupole couplings", "method": {"name": "r²SCAN+rVV10", "program": "dft", "known_error": "In our tests on 74 crystals, 83 quadrupole couplings of various elements lay typically 10% from the measured ones, and within 25% four times in five, though small ones can be far off."}, "notes": ["The gradients are for atoms at rest. Vzz is the tensor's principal value of largest size. A coupling is the size of eQVzz/h, for the isotope's tabulated quadrupole moment Q (Stone, IAEA, INDC(NDS)-0833, 2021). A site's number counts its element's sites in the structure's order.", "Our tests had no ²H, and no ¹⁴N in a molecule. Where water or a CH₃, NH₃ or NH₄ group turns, a measured coupling is an average, and can be far smaller.", "The remaining notes are on the crystal's structure and ground state.", "In a crystal of molecules, the gap in r²SCAN+rVV10 was typically 35 to 45% narrower than by G₀W₀ in our tests."], "caution": "Some of these results are doubtful; see the notes after them.", "structure": {"cell": {"a": 9.197, "c": 8.194}, "sites": [["C", "9b", 0.0865, 0.9135, 0], ["C", "9b", 0.2315, 0.7685, 0.4353], ["H", "9b", 0.0876, 0.9124, 0.1336], ["H", "9b", 0.1511, 0.8489, 0.9549], ["H", "18c", 0.0997, 0.3925, 0.3987], ["P", "3a", 0, 0, 0.6642], ["N", "9b", 0.2441, 0.7559, 0.6131], ["S", "3a", 0, 0, 0.4254]], "relaxed_in": "r²SCAN+rVV10", "starting_structure": "a measured one from the Crystallography Open Database"}, "values": {"sites": {"C1": {"Vzz_1e21_V_per_m2": -2.57, "asymmetry": 0.87}, "C2": {"Vzz_1e21_V_per_m2": 2.27, "asymmetry": 0.55}, "H1": {"Vzz_1e21_V_per_m2": 2.61, "asymmetry": 0.04, "isotope": "2H", "quadrupole_coupling_size_MHz": 0.18, "highest_NQR_line_MHz": 0.137}, "H2": {"Vzz_1e21_V_per_m2": 2.63, "asymmetry": 0.06, "isotope": "2H", "quadrupole_coupling_size_MHz": 0.182, "highest_NQR_line_MHz": 0.139}, "H3": {"Vzz_1e21_V_per_m2": 2.71, "asymmetry": 0.08, "isotope": "2H", "quadrupole_coupling_size_MHz": 0.187, "highest_NQR_line_MHz": 0.144}, "P": {"Vzz_1e21_V_per_m2": 1.1, "asymmetry": 0.0}, "N": {"Vzz_1e21_V_per_m2": -10.6, "asymmetry": 0.16, "Vzz_axis": "at 70° to its shortest bond (to C)", "isotope": "14N", "quadrupole_coupling_size_MHz": 5.26, "highest_NQR_line_MHz": 4.15}, "S": {"Vzz_1e21_V_per_m2": 18.7, "asymmetry": 0.0, "isotope": "33S", "quadrupole_coupling_size_MHz": 31.4, "highest_NQR_line_MHz": 15.7}}}, "ground_state": {"method": "r²SCAN+rVV10", "program": "dft", "energy_above_hull_meV_per_atom": 201, "magnetic_order": "none"}, "notes_on_the_results": {"notes": ["By Löwdin's projections, N's p orbital along the axis of Vzz holds 1.68 electrons, and the two across it 1.13 each on average. These counts move charge from anions to cations, so they compare only between sites with like neighbours, and to about 0.03 electron. In our tests such counts followed large changes of a gradient, but not always those of about 10%.", "Where the asymmetry is near 1, Vzz's sign and axis say little."]}, "run_times": {"this_property": ["r²SCAN+rVV10 single point with electric field gradients (23 atoms, 176 k-points): 14 s on 4 vCPUs (AMD EPYC).", "r²SCAN+rVV10 single point (23 atoms, 176 k-points): 17 s on 4 vCPUs (AMD EPYC).", "Together these used 2.1 vCPU-minutes."]}}